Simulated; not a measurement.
{"material": "amorphous SiO₂/largely crystalline HfO₂ with an oxide layer of 75% Li and 25% Na", "family": "dipole layers between amorphous silica and largely crystalline hafnia", "design": {"dopant": "Li", "codopant": "Na", "share": 25}, "added_cations_1e14_per_cm2": {"Li": 5.44, "Na": 1.81}, "method": "Learned potentials made this structure. NEP89 quenched the two films, and PET-MAD relaxed them, and then, with every mass set to 25 u, melted the middle of the stack at 5000 K, held it at 3200 K for 4.5 ps, cooled it to 1400 K in 9 ps and then to 100 K, and relaxed it. r²SCAN at 500 eV (PAW, Γ point, dipole correction) then relaxed it for up to 12 steps, towards 0.12 eV/Å. Atoms tagged 0 stayed where the potentials put them, and those tagged 2 moved as one body. The undoped stacks' and crystalline oxides' values were calculated beforehand in the DFT code, with the same PAW files. A threshold shift is the vacuum step of a blank, which is the same stack with a layer of HfO₂, less this stack's.", "check_against_measurements": "This method missed its check: for six elements, differences between mean shifts were 0.32 V off, where 0.25 was allowed and predicting no change gives 0.44. That supports a large change's direction, and not its size. The other quantities are unchecked. No measured shift was compared for Li. No measured shift was compared for Na.", "limits": "There is no silicon channel, gate metal or fixed charge, and the layer was put at the interface by hand. The potentials have no explicit long-range electrostatics. PET-MAD's energies favour large dipoles more than r²SCAN's do, so it probably exaggerates differences between layers. The slab's free faces can set its gap. The melt's height is fixed by an assumed volume for each oxide, which the added thickness mostly repeats.", "note": "This is one small glass. Its step scatters from glass to glass by 0.6 to 1.2 V, depending on the layer, so only the mean of many is a prediction. A state's shares are as the DFT code divides it among the atoms, and another division would give other shares.", "zero_of_the_shifts": "The blank only adds HfO₂ to HfO₂, which should shift nothing, yet its vacuum step lies 0.26 ± 0.05 V from that of the stack with no layer, for an unknown cause. So the zero of these shifts is unsure by about that much, and those from the blank were mostly more negative than the measured ones.", "threshold_shift_of_all_cells_V": {"mean": -1.028, "standard_error": 0.078, "cells": 127, "mean_from_the_stack_with_no_layer": -0.762}, "r2SCAN": {"vacuum_step_hafnia_less_silica_eV": -0.869, "slab_gap_eV": 3.656, "highest_filled_state_shares": {"O": 0.92, "Si": 0.05, "Hf": 0.0, "Na": 0.0, "Li": 0.02}, "lowest_empty_state_shares": {"O": 0.42, "Si": 0.0, "Hf": 0.58, "Na": 0.0, "Li": 0.0}, "threshold_shift_V": -0.675, "largest_force_left_eV_per_angstrom": 0.081, "dopants": {"Li": {"effective_coordination_number": 3.13, "oxygen_bond_angstrom": 1.96, "share_of_its_oxygens_on_Si": 0.38, "share_of_its_oxygens_on_Hf": 0.71}, "Na": {"effective_coordination_number": 4.0, "oxygen_bond_angstrom": 2.379, "share_of_its_oxygens_on_Si": 1.0, "share_of_its_oxygens_on_Hf": 0.0}}, "Si_O_Si_bridges": 42, "oxygens_on_one_Si": 12, "O_O_bonds": 0}, "structure_from_the_learned_potentials": {"cell_angstrom": [10.5, 10.5, 28.0], "elements": "O Si Si Si O O O Si O O O O O O O Si O O Si Si O O Si O O Si O O Si O Si O Si O Si O O O Si O O O O O Si Si O O O Si O O O O Si O O Si O O O O O Si O Si O Si Si Si O O O O O Hf O Hf O O Hf Hf Hf Hf Hf O O O Hf O O O O Hf O Hf O O O O O O O O O O O O O Hf O Hf Hf O Hf Hf O O O O Hf Hf O O O Hf O O Hf O Hf Hf Hf O O O Hf O O O O Hf O O O Na O Li Li Li O Li Na O Li Li", "tags": "111010100110101011000100100011101000011111101111011010101000010100111010111121111111212121222221221212221222122122211111211122211122221122122121111111111111", "positions_angstrom": [[9.936, 8.18, 10.766], [6.758, 10.014, 10.462], [1.955, 6.228, 10.535], [6.634, 8.382, 7.64], [2.857, 2.844, 14.018], [3.826, 2.789, 8.955], [8.245, 10.022, 11.195], [9.465, 2.589, 8.407], [0.504, 2.255, 7.944], [8.669, 8.081, 13.022], [4.316, 3.928, 11.105], [0.215, 10.23, 7.901], [5.784, 9.167, 11.508], [9.564, 5.928, 6.22], [6.207, 0.946, 10.247], [0.152, 10.073, 6.266], [4.633, 5.115, 13.341], [6.734, 4.29, 11.661], [8.408, 1.641, 5.971], [4.251, 2.934, 7.415], [5.741, 6.997, 7.642], [4.267, 0.566, 14.653], [5.97, 5.375, 7.562], [7.142, 5.053, 6.499], [5.89, 6.644, 10.876], [5.689, 0.572, 6.233], [8.088, 7.968, 7.096], [10.138, 7.206, 8.53], [1.645, 1.565, 11.494], [8.749, 5.615, 14.43], [6.833, 5.422, 10.452], [8.391, 1.663, 7.605], [3.151, 3.732, 10.061], [6.766, 9.087, 9.082], [2.854, 0.858, 6.278], [1.548, 0.157, 5.606], [4.211, 0.313, 5.563], [1.33, 0.602, 10.153], [9.733, 6.744, 10.044], [2.804, 6.728, 14.478], [2.67, 5.16, 9.506], [0.014, 9.85, 12.742], [1.882, 3.006, 10.796], [4.683, 4.481, 7.116], [9.289, 9.071, 11.978], [5.586, 7.686, 12.105], [6.209, 7.252, 13.489], [9.238, 2.449, 9.964], [3.076, 2.492, 6.353], [5.259, 3.951, 12.375], [8.339, 6.002, 10.302], [6.43, 4.784, 8.998], [0.364, 5.725, 10.536], [9.149, 4.119, 8.011], [2.136, 6.229, 15.877], [2.651, 0.53, 7.889], [2.14, 7.732, 10.128], [9.586, 7.378, 6.997], [9.504, 0.503, 5.572], [8.792, 3.213, 5.572], [6.974, 1.133, 5.382], [3.007, 0.992, 12.232], [6.045, 9.573, 6.727], [3.874, 1.684, 13.55], [5.433, 1.809, 7.269], [8.686, 4.574, 6.517], [0.415, 1.787, 12.57], [0.025, 0.631, 13.762], [3.436, 6.242, 13.104], [1.196, 0.878, 8.522], [5.237, 2.495, 13.077], [10.424, 8.464, 6.1], [8.484, 2.828, 18.921], [4.857, 2.375, 19.002], [2.981, 2.446, 16.827], [10.12, 7.839, 17.767], [10.154, 1.302, 20.803], [3.072, 1.423, 18.483], [1.448, 4.809, 15.546], [8.395, 7.464, 18.952], [6.651, 2.904, 18.161], [1.599, 2.818, 15.554], [0.004, 3.9, 18.502], [5.317, 10.07, 16.248], [6.654, 5.081, 22.191], [3.419, 6.015, 16.9], [4.905, 9.033, 22.556], [1.872, 10.35, 18.175], [4.905, 7.665, 21.085], [4.433, 10.376, 18.228], [3.149, 3.83, 20.606], [6.653, 6.548, 20.797], [10.157, 3.83, 20.608], [10.153, 5.079, 22.194], [3.151, 1.301, 20.8], [8.722, 4.659, 16.077], [4.901, 3.784, 22.556], [1.406, 9.029, 22.557], [5.525, 4.914, 18.282], [10.152, 6.549, 20.801], [9.073, 8.281, 16.009], [1.406, 3.783, 22.568], [1.403, 0.972, 22.618], [8.403, 0.976, 22.617], [9.18, 0.707, 14.653], [8.4, 6.227, 22.615], [6.66, 3.828, 20.608], [4.904, 0.974, 22.61], [1.404, 7.76, 18.968], [4.904, 2.415, 21.084], [6.661, 9.078, 20.602], [8.404, 10.256, 16.266], [1.403, 7.664, 21.083], [1.402, 6.226, 22.615], [8.404, 7.666, 21.083], [7.8, 7.414, 14.651], [7.076, 6.3, 16.385], [6.881, 9.447, 15.141], [3.691, 8.896, 16.267], [1.684, 4.89, 18.614], [10.154, 10.326, 22.188], [3.035, 8.773, 18.145], [1.254, 2.292, 19.033], [1.165, 7.384, 16.448], [3.155, 6.55, 20.801], [6.656, 10.33, 22.187], [10.156, 9.079, 20.601], [9.615, 9.834, 17.813], [6.61, 6.995, 18.19], [4.596, 7.35, 18.959], [1.403, 2.417, 21.092], [8.406, 2.419, 21.09], [3.153, 10.326, 22.187], [8.409, 3.784, 22.567], [10.177, 3.16, 16.547], [6.41, 8.809, 17.544], [3.152, 5.078, 22.192], [6.657, 1.3, 20.798], [7.041, 3.651, 16.385], [4.905, 6.226, 22.618], [8.407, 9.033, 22.558], [3.586, 5.432, 18.793], [3.153, 9.078, 20.6], [2.339, 5.71, 12.049], [3.983, 7.599, 12.375], [3.473, 9.42, 10.89], [9.598, 5.573, 17.628], [6.291, 10.137, 18.968], [0.153, 0.177, 19.072], [2.605, 9.926, 15.071], [6.824, 0.956, 17.162], [7.41, 2.24, 10.298], [10.054, 3.814, 11.531], [1.222, 0.803, 14.839], [0.786, 8.762, 9.46], [5.547, 5.046, 16.235]]}, "structure_after_r2SCAN": {"cell_angstrom": [10.5, 10.5, 28.0], "elements": "O Si Si Si O O O Si O O O O O O O Si O O Si Si O O Si O O Si O O Si O Si O Si O Si O O O Si O O O O O Si Si O O O Si O O O O Si O O Si O O O O O Si O Si O Si Si Si O O O O O Hf O Hf O O Hf Hf Hf Hf Hf O O O Hf O O O O Hf O Hf O O O O O O O O O O O O O Hf O Hf Hf O Hf Hf O O O O Hf Hf O O O Hf O O Hf O Hf Hf Hf O O O Hf O O O O Hf O O O Na O Li Li Li O Li Na O Li Li", "tags": "111010100110101011000100100011101000011111101111011010101000010100111010111121111111212121222221221212221222122122211111211122211122221122122121111111111111", "positions_angstrom": [[9.961, 8.198, 10.714], [6.779, 10.03, 10.446], [1.982, 6.238, 10.474], [6.634, 8.382, 7.64], [2.902, 2.82, 13.916], [3.826, 2.789, 8.955], [8.272, 10.045, 11.171], [9.465, 2.589, 8.407], [0.504, 2.255, 7.944], [8.72, 8.056, 12.947], [4.353, 3.984, 11.051], [0.215, 10.23, 7.901], [5.827, 9.18, 11.504], [9.564, 5.928, 6.22], [6.228, 0.964, 10.235], [0.152, 10.073, 6.266], [4.656, 5.101, 13.306], [6.767, 4.295, 11.647], [8.408, 1.641, 5.971], [4.251, 2.934, 7.415], [5.741, 6.997, 7.642], [4.31, 0.524, 14.537], [5.97, 5.375, 7.562], [7.142, 5.053, 6.499], [5.923, 6.658, 10.823], [5.689, 0.572, 6.233], [8.088, 7.968, 7.096], [10.138, 7.206, 8.53], [1.676, 1.58, 11.46], [8.809, 5.524, 14.294], [6.858, 5.42, 10.436], [8.391, 1.663, 7.605], [3.164, 3.758, 10.039], [6.766, 9.087, 9.082], [2.854, 0.858, 6.278], [1.548, 0.157, 5.606], [4.211, 0.313, 5.563], [1.337, 0.613, 10.141], [9.75, 6.745, 10.041], [2.816, 6.736, 14.381], [2.676, 5.165, 9.441], [0.069, 9.84, 12.668], [1.91, 3.032, 10.793], [4.683, 4.481, 7.116], [9.321, 9.081, 11.926], [5.626, 7.688, 12.06], [6.253, 7.203, 13.424], [9.268, 2.454, 9.968], [3.076, 2.492, 6.353], [5.283, 3.948, 12.328], [8.369, 5.987, 10.301], [6.43, 4.784, 8.998], [0.392, 5.739, 10.523], [9.149, 4.119, 8.011], [2.172, 6.192, 15.767], [2.651, 0.53, 7.889], [2.166, 7.741, 10.062], [9.586, 7.378, 6.997], [9.504, 0.503, 5.572], [8.792, 3.213, 5.572], [6.974, 1.133, 5.382], [3.044, 0.974, 12.153], [6.045, 9.573, 6.727], [3.92, 1.659, 13.458], [5.433, 1.809, 7.269], [8.686, 4.574, 6.517], [0.446, 1.795, 12.537], [0.074, 0.61, 13.695], [3.477, 6.239, 13.033], [1.196, 0.878, 8.522], [5.28, 2.477, 12.994], [10.424, 8.464, 6.1], [8.509, 2.752, 18.768], [4.881, 2.282, 18.852], [3.024, 2.392, 16.716], [10.146, 7.758, 17.663], [10.181, 1.222, 20.656], [3.095, 1.315, 18.346], [1.49, 4.776, 15.416], [8.412, 7.36, 18.812], [6.678, 2.786, 18.012], [1.648, 2.786, 15.451], [0.03, 3.822, 18.364], [5.358, 9.976, 16.108], [6.681, 5.001, 22.044], [3.454, 5.95, 16.775], [4.932, 8.953, 22.408], [1.897, 10.249, 18.008], [4.932, 7.585, 20.938], [4.457, 10.266, 18.072], [3.176, 3.75, 20.458], [6.68, 6.468, 20.65], [10.184, 3.75, 20.461], [10.18, 4.999, 22.047], [3.179, 1.221, 20.653], [8.736, 4.584, 15.95], [4.928, 3.703, 22.409], [1.433, 8.949, 22.41], [5.559, 4.833, 18.136], [10.18, 6.469, 20.654], [9.14, 8.215, 15.885], [1.433, 3.702, 22.421], [1.43, 0.892, 22.471], [8.43, 0.896, 22.47], [9.22, 0.684, 14.561], [8.427, 6.147, 22.468], [6.688, 3.748, 20.461], [4.932, 0.894, 22.463], [1.434, 7.667, 18.838], [4.931, 2.335, 20.937], [6.688, 8.998, 20.455], [8.456, 10.176, 16.158], [1.43, 7.584, 20.935], [1.43, 6.146, 22.468], [8.431, 7.586, 20.936], [7.867, 7.328, 14.554], [7.155, 6.181, 16.265], [6.945, 9.376, 15.028], [3.735, 8.819, 16.087], [1.718, 4.797, 18.468], [10.181, 10.246, 22.041], [3.053, 8.665, 17.956], [1.283, 2.204, 18.885], [1.23, 7.362, 16.355], [3.182, 6.47, 20.654], [6.683, 10.249, 22.04], [10.183, 8.998, 20.454], [9.611, 9.751, 17.725], [6.627, 6.876, 18.068], [4.61, 7.263, 18.817], [1.43, 2.337, 20.944], [8.433, 2.339, 20.942], [3.18, 10.246, 22.04], [8.436, 3.704, 22.419], [10.225, 3.099, 16.406], [6.418, 8.668, 17.392], [3.18, 4.998, 22.045], [6.684, 1.22, 20.65], [7.068, 3.532, 16.241], [4.932, 6.146, 22.471], [8.434, 8.952, 22.411], [3.61, 5.337, 18.661], [3.18, 8.998, 20.453], [2.392, 5.708, 11.972], [4.026, 7.6, 12.317], [3.489, 9.423, 10.86], [9.653, 5.502, 17.486], [6.329, 10.008, 18.796], [0.189, 0.124, 18.919], [2.655, 9.863, 14.915], [6.861, 0.838, 17.066], [7.498, 2.183, 10.455], [10.081, 3.846, 11.538], [1.281, 0.76, 14.756], [0.794, 8.736, 9.377], [5.603, 4.933, 16.104]]}, "run_times": ["melt and quench of 2 cells with the learned potential PET-MAD, 64 runs (156 atoms): 2,222 to 4,991 s each on 4 vCPUs (AMD EPYC, Intel Xeon).", "r²SCAN relaxation, 127 runs (156 atoms): 95 to 758 s each on 16 vCPUs (AMD EPYC, Intel Xeon).", "HSE06 single point, 4 runs (156 atoms): 324 to 595 s each on 16 vCPUs (AMD EPYC, Intel Xeon)."]}